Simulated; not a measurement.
{"formula": "In(SH)S", "space_group": "Pmn2_1", "property": "electric field gradients and quadrupole couplings", "method": {"name": "r²SCAN", "program": "dft", "known_error": "In our tests on 74 crystals, 83 quadrupole couplings of various elements lay typically 10% from the measured ones, and within 25% four times in five, though small ones can be far off."}, "notes": ["The gradients are for atoms at rest. Vzz is the tensor's principal value of largest size. A coupling is the size of eQVzz/h, for the isotope's tabulated quadrupole moment Q (Stone, IAEA, INDC(NDS)-0833, 2021). A site's number counts its element's sites in the structure's order.", "Spin–orbit coupling is left out, which can move the gradients at and beside In. In our tests it moved some heavy elements' by next to nothing, and Bi's in Bi₂Se₃ by over half.", "Our tests had no ²H.", "The remaining notes are on the crystal's structure and ground state.", "The gap in r²SCAN is typically 20 to 30% too narrow, by our tests."], "values": {"sites": {"In": {"Vzz_1e21_V_per_m2": 5.66, "asymmetry": 0.77, "Vzz_axis": "at 80° to its shortest bond (to S)", "isotope": "115In", "quadrupole_coupling_size_MHz": 106, "highest_NQR_line_MHz": 16.7}, "H": {"Vzz_1e21_V_per_m2": 1.56, "asymmetry": 0.03, "isotope": "2H", "quadrupole_coupling_size_MHz": 0.108, "highest_NQR_line_MHz": 0.082}, "S1": {"Vzz_1e21_V_per_m2": -9.87, "asymmetry": 0.05, "isotope": "33S", "quadrupole_coupling_size_MHz": 16.6, "highest_NQR_line_MHz": 8.29}, "S2": {"Vzz_1e21_V_per_m2": 7.92, "asymmetry": 0.4, "isotope": "33S", "quadrupole_coupling_size_MHz": 13.3, "highest_NQR_line_MHz": 6.82}}}, "structure": {"cell": {"a": 3.879, "b": 5.805, "c": 6.55}, "sites": [["In", "2a", 0, 0.2183, 0], ["H", "2a", 0, 0.3325, 0.4656], ["S", "2a", 0, 0.0083, 0.6477], ["S", "2a", 0, 0.5163, 0.3323]], "relaxed_in": "r²SCAN", "starting_structure": "a calculated one, made by putting other elements into a structure from the Materials Project or the Crystallography Open Database and relaxing it with the learned potential PET-OMat"}, "ground_state": {"method": "r²SCAN", "program": "dft", "energy_above_hull_meV_per_atom": 18, "magnetic_order": "none"}, "notes_on_the_results": {"notes": ["By Löwdin's projections, In's p orbital along the axis of Vzz holds 0.50 electrons, and the two across it 0.52 each on average. These counts move charge from anions to cations, so they compare only between sites with like neighbours, and to about 0.03 electron. In our tests an imbalance of under 0.2 electron followed the gradient poorly."]}, "run_times": {"this_property": ["r²SCAN single point with electric field gradients (8 atoms, 240 k-points): 12 s on 4 vCPUs (Intel Xeon).", "r²SCAN single point (8 atoms, 240 k-points): 13 s on 4 vCPUs (Intel Xeon).", "Together these used 1.7 vCPU-minutes."]}}